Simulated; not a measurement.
{"material": "amorphous SiO₂/largely crystalline HfO₂ with an oxide layer of 75% Ta and 25% Nb", "family": "dipole layers between amorphous silica and largely crystalline hafnia", "design": {"dopant": "Ta", "codopant": "Nb", "share": 25}, "added_cations_1e14_per_cm2": {"Nb": 1.81, "Ta": 5.44}, "method": "Learned potentials made this structure. NEP89 quenched the two films, and PET-MAD relaxed them, and then, with every mass set to 25 u, melted the middle of the stack at 5000 K, held it at 3200 K for 4.5 ps, cooled it to 1400 K in 9 ps and then to 100 K, and relaxed it. r²SCAN at 500 eV (PAW, Γ point, dipole correction) then relaxed it for up to 12 steps, towards 0.12 eV/Å. Atoms tagged 0 stayed where the potentials put them, and those tagged 2 moved as one body. The undoped stacks' and crystalline oxides' values were calculated beforehand in the DFT code, with the same PAW files. A threshold shift is the vacuum step of a blank, which is the same stack with a layer of HfO₂, less this stack's.", "check_against_measurements": "This method missed its check: for six elements, differences between mean shifts were 0.32 V off, where 0.25 was allowed and predicting no change gives 0.44. That supports a large change's direction, and not its size. The other quantities are unchecked. No measured shift was compared for Nb.", "limits": "There is no silicon channel, gate metal or fixed charge, and the layer was put at the interface by hand. The potentials have no explicit long-range electrostatics. PET-MAD's energies favour large dipoles more than r²SCAN's do, so it probably exaggerates differences between layers. The slab's free faces can set its gap. The melt's height is fixed by an assumed volume for each oxide, which the added thickness mostly repeats.", "note": "This is one small glass. Its step scatters from glass to glass by 0.6 to 1.2 V, depending on the layer, so only the mean of many is a prediction. A state's shares are as the DFT code divides it among the atoms, and another division would give other shares.", "zero_of_the_shifts": "The blank only adds HfO₂ to HfO₂, which should shift nothing, yet its vacuum step lies 0.26 ± 0.05 V from that of the stack with no layer, for an unknown cause. So the zero of these shifts is unsure by about that much, and those from the blank were mostly more negative than the measured ones. This layer's mean shift is negative from the blank and positive from the stack with no layer, so the calculation doesn't show which way it moves a threshold.", "threshold_shift_of_all_cells_V": {"mean": -0.196, "standard_error": 0.076, "cells": 127, "mean_from_the_stack_with_no_layer": 0.067}, "r2SCAN": {"vacuum_step_hafnia_less_silica_eV": -1.569, "slab_gap_eV": 4.009, "highest_filled_state_shares": {"O": 0.95, "Si": 0.01, "Hf": 0.03, "Ta": 0.02, "Nb": 0.0}, "lowest_empty_state_shares": {"O": 0.33, "Si": 0.0, "Hf": 0.08, "Ta": 0.16, "Nb": 0.42}, "threshold_shift_V": 0.019, "largest_force_left_eV_per_angstrom": 0.098, "dopants": {"Nb": {"effective_coordination_number": 3.81, "oxygen_bond_angstrom": 1.854, "share_of_its_oxygens_on_Si": 0.25, "share_of_its_oxygens_on_Hf": 0.25}, "Ta": {"effective_coordination_number": 5.26, "oxygen_bond_angstrom": 1.947, "share_of_its_oxygens_on_Si": 0.18, "share_of_its_oxygens_on_Hf": 0.61}}, "Si_O_Si_bridges": 44, "oxygens_on_one_Si": 8, "O_O_bonds": 0}, "structure_from_the_learned_potentials": {"cell_angstrom": [10.5, 10.5, 30.0], "elements": "O O Si O O O O O O O Si O O O Si Si O O Si Si O O Si Si O O Si O Si Si O Si Si Si Si Si O Si Si O Si O Si O O O O O Si O O O O O O Si O O O O O O O Si O O Si O O O O O Hf O O Hf O O O O O Hf Hf Hf O Hf O O O O Hf O O O Hf O O Hf Hf O O O O O O O Hf O O O Hf Hf Hf O O O O O O O O Hf O O O Hf Hf Hf O Hf O Hf O O Hf O O O O Hf Hf Hf O O O Ta O O O O O O O Nb Nb O O Ta O O O O O Ta O Ta O O Ta Ta O O", "tags": "0101110100101101000010010111110001110000000001010000111101111101111110002112122122111122222122111122112112122111211221212211211212222112112212211111111111111111111111111111", "positions_angstrom": [[8.918, 8.432, 8.427], [3.249, 0.046, 12.294], [9.775, 1.052, 7.194], [7.948, 10.11, 10.226], [9.934, 8.212, 10.77], [8.183, 8.202, 16.396], [4.837, 8.443, 8.025], [10.381, 6.587, 12.764], [6.283, 1.078, 8.641], [0.777, 1.049, 6.606], [5.908, 7.418, 11.236], [5.702, 6.305, 5.597], [0.955, 0.026, 10.905], [4.952, 6.818, 10.042], [7.134, 6.383, 6.469], [1.637, 10.251, 12.366], [3.78, 4.45, 5.342], [2.109, 9.531, 5.482], [1.842, 8.138, 6.323], [5.511, 2.351, 7.996], [4.844, 8.881, 16.129], [2.535, 3.349, 7.296], [4.111, 5.93, 5.993], [7.862, 3.778, 10.41], [6.579, 3.515, 7.773], [1.408, 8.658, 12.536], [0.492, 1.283, 10.026], [3.788, 4.89, 11.618], [0.601, 7.55, 11.687], [8.561, 8.608, 9.998], [4.159, 5.885, 7.617], [8.142, 3.76, 7.495], [2.794, 3.078, 8.865], [7.989, 1.057, 16.048], [2.314, 5.151, 10.998], [10.251, 3.554, 12.036], [8.94, 2.442, 6.894], [2.239, 0.499, 6.18], [9.228, 8.556, 6.837], [8.087, 7.658, 6.067], [5.133, 6.892, 8.46], [8.111, 5.044, 6.47], [3.501, 2.99, 6.031], [4.367, 2.756, 9.064], [4.866, 2.257, 6.521], [10.334, 2.249, 11.128], [2.849, 6.98, 5.674], [6.386, 4.446, 10.591], [3.508, 9.333, 8.355], [3.264, 0.193, 7.461], [6.653, 6.576, 8.012], [2.259, 8.384, 7.892], [5.587, 0.616, 11.084], [1.75, 6.674, 10.892], [10.223, 3.563, 13.655], [4.4, 10.041, 11.287], [0.204, 7.961, 6.38], [2.351, 4.469, 9.548], [7.636, 2.184, 10.576], [5.912, 6.261, 12.357], [5.166, 8.717, 11.828], [0.957, 0.544, 13.588], [8.663, 4.085, 9.006], [6.888, 0.834, 10.142], [3.61, 9.729, 9.898], [8.893, 4.304, 11.544], [5.395, 4.798, 11.855], [1.843, 1.917, 9.417], [8.437, 1.133, 17.608], [9.102, 10.183, 6.585], [2.8, 1.732, 5.249], [9.939, 0.973, 8.814], [10.303, 7.932, 24.324], [5.126, 10.343, 21.08], [8.644, 2.598, 20.918], [6.802, 2.684, 24.327], [1.37, 7.72, 20.421], [1.556, 3.977, 24.699], [3.303, 1.208, 22.937], [6.888, 7.52, 19.14], [10.301, 9.183, 22.741], [3.303, 2.682, 24.325], [4.974, 0.981, 19.35], [10.266, 8.879, 20.576], [6.796, 10.438, 16.045], [5.132, 6.334, 19.512], [8.553, 1.538, 24.751], [3.303, 6.459, 22.939], [6.804, 6.458, 22.939], [8.551, 9.227, 24.699], [8.553, 5.346, 23.226], [8.384, 10.369, 20.919], [10.304, 6.461, 22.935], [1.552, 1.536, 24.749], [1.508, 1.017, 19.27], [3.771, 4.794, 19.006], [2.754, 0.015, 15.314], [10.422, 3.76, 20.652], [3.303, 7.933, 24.326], [5.052, 1.536, 24.75], [3.218, 10.23, 19.188], [10.288, 5.361, 19.378], [10.302, 1.21, 22.938], [1.565, 2.471, 20.822], [6.886, 4.978, 19.222], [5.053, 6.786, 24.751], [6.778, 3.546, 20.699], [6.802, 9.182, 22.742], [10.302, 3.934, 22.744], [6.294, 9.916, 18.83], [6.731, 8.96, 20.655], [6.494, 8.676, 17.201], [6.804, 7.931, 24.326], [1.498, 10.23, 21.066], [4.994, 2.498, 20.84], [5.049, 3.977, 24.7], [8.549, 3.978, 24.701], [1.722, 5.019, 20.973], [6.803, 1.209, 22.939], [6.859, 1.945, 19.375], [8.555, 6.786, 24.751], [5.053, 0.096, 23.226], [8.549, 7.712, 20.976], [3.246, 2.276, 19.012], [3.302, 3.933, 22.741], [3.304, 3.616, 20.685], [3.489, 3.44, 17.328], [1.552, 0.097, 23.224], [5.087, 5.051, 21.135], [5.052, 5.347, 23.227], [5.052, 9.227, 24.699], [8.551, 0.098, 23.226], [6.802, 3.932, 22.743], [5.585, 3.765, 17.235], [3.145, 8.785, 20.576], [1.551, 9.227, 24.697], [10.244, 10.383, 19.214], [5.258, 1.291, 14.316], [3.303, 9.181, 22.742], [10.303, 2.682, 24.327], [1.823, 5.977, 18.895], [1.552, 5.347, 23.227], [1.552, 6.786, 24.751], [9.414, 0.78, 15.324], [1.154, 7.075, 17.457], [8.743, 1.248, 19.438], [5.043, 7.801, 20.927], [7.375, 7.671, 10.607], [1.168, 4.381, 11.874], [6.632, 4.932, 15.093], [4.57, 1.252, 17.213], [5.646, 3.644, 12.955], [1.254, 1.092, 17.16], [0.441, 5.345, 14.094], [6.759, 5.175, 16.893], [7.336, 2.441, 15.512], [2.112, 5.457, 14.443], [5.657, 3.13, 14.754], [5.633, 6.591, 17.277], [0.294, 9.001, 15.92], [8.484, 5.85, 17.545], [9.573, 7.822, 18.768], [8.523, 5.071, 21.114], [0.77, 0.246, 15.536], [9.971, 6.108, 15.51], [9.939, 7.493, 16.788], [3.903, 3.38, 15.352], [10.272, 2.395, 19.114], [4.548, 0.178, 15.687], [8.543, 6.286, 19.543], [3.432, 7.318, 19.092], [1.83, 4.408, 17.568]]}, "structure_after_r2SCAN": {"cell_angstrom": [10.5, 10.5, 30.0], "elements": "O O Si O O O O O O O Si O O O Si Si O O Si Si O O Si Si O O Si O Si Si O Si Si Si Si Si O Si Si O Si O Si O O O O O Si O O O O O O Si O O O O O O O Si O O Si O O O O O Hf O O Hf O O O O O Hf Hf Hf O Hf O O O O Hf O O O Hf O O Hf Hf O O O O O O O Hf O O O Hf Hf Hf O O O O O O O O Hf O O O Hf Hf Hf O Hf O Hf O O Hf O O O O Hf Hf Hf O O O Ta O O O O O O O Nb Nb O O Ta O O O O O Ta O Ta O O Ta Ta O O", "tags": "0101110100101101000010010111110001110000000001010000111101111101111110002112122122111122222122111122112112122111211221212211211212222112112212211111111111111111111111111111", "positions_angstrom": [[8.918, 8.432, 8.427], [3.244, 0.057, 12.302], [9.775, 1.052, 7.194], [7.938, 10.104, 10.22], [9.922, 8.206, 10.78], [8.192, 8.202, 16.537], [4.837, 8.443, 8.025], [10.389, 6.606, 12.798], [6.283, 1.078, 8.641], [0.777, 1.049, 6.606], [5.898, 7.416, 11.236], [5.702, 6.305, 5.597], [0.944, 0.038, 10.927], [4.946, 6.81, 10.042], [7.134, 6.383, 6.469], [1.634, 10.235, 12.379], [3.78, 4.45, 5.342], [2.109, 9.531, 5.482], [1.842, 8.138, 6.323], [5.511, 2.351, 7.996], [4.827, 8.86, 16.193], [2.535, 3.349, 7.296], [4.111, 5.93, 5.993], [7.867, 3.773, 10.417], [6.579, 3.515, 7.773], [1.447, 8.636, 12.501], [0.497, 1.286, 10.026], [3.785, 4.89, 11.625], [0.597, 7.54, 11.685], [8.554, 8.603, 9.998], [4.159, 5.885, 7.617], [8.142, 3.76, 7.495], [2.794, 3.078, 8.865], [7.97, 1.034, 16.145], [2.308, 5.144, 11.004], [10.254, 3.555, 12.049], [8.94, 2.442, 6.894], [2.239, 0.499, 6.18], [9.228, 8.556, 6.837], [8.087, 7.658, 6.067], [5.133, 6.892, 8.46], [8.111, 5.044, 6.47], [3.501, 2.99, 6.031], [4.367, 2.756, 9.064], [4.866, 2.257, 6.521], [10.349, 2.269, 11.119], [2.849, 6.98, 5.674], [6.385, 4.426, 10.62], [3.508, 9.333, 8.355], [3.264, 0.193, 7.461], [6.653, 6.576, 8.012], [2.259, 8.384, 7.892], [5.58, 0.619, 11.084], [1.724, 6.656, 10.874], [10.223, 3.549, 13.668], [4.39, 10.046, 11.286], [0.204, 7.961, 6.38], [2.338, 4.457, 9.558], [7.645, 2.176, 10.582], [5.902, 6.263, 12.364], [5.154, 8.717, 11.825], [0.935, 0.455, 13.637], [8.663, 4.085, 9.006], [6.885, 0.833, 10.143], [3.602, 9.73, 9.899], [8.894, 4.302, 11.554], [5.391, 4.793, 11.879], [1.852, 1.904, 9.41], [8.425, 1.048, 17.707], [9.102, 10.183, 6.585], [2.8, 1.732, 5.249], [9.939, 0.973, 8.814], [10.292, 7.827, 24.424], [5.109, 10.261, 21.176], [8.634, 2.513, 21.022], [6.792, 2.579, 24.427], [1.361, 7.646, 20.528], [1.545, 3.872, 24.799], [3.292, 1.104, 23.037], [6.884, 7.456, 19.246], [10.29, 9.078, 22.841], [3.292, 2.577, 24.425], [4.961, 0.916, 19.449], [10.254, 8.796, 20.668], [6.786, 10.404, 16.125], [5.126, 6.267, 19.605], [8.542, 1.433, 24.851], [3.292, 6.354, 23.039], [6.793, 6.354, 23.039], [8.54, 9.122, 24.799], [8.542, 5.241, 23.326], [8.368, 10.286, 21.012], [10.293, 6.356, 23.035], [1.541, 1.431, 24.849], [1.499, 0.944, 19.358], [3.757, 4.738, 19.106], [2.75, 0.063, 15.381], [10.405, 3.682, 20.745], [3.292, 7.828, 24.426], [5.042, 1.431, 24.85], [3.211, 10.17, 19.295], [10.281, 5.297, 19.488], [10.291, 1.105, 23.038], [1.553, 2.391, 20.91], [6.896, 4.916, 19.304], [5.042, 6.681, 24.851], [6.768, 3.478, 20.79], [6.791, 9.077, 22.842], [10.291, 3.828, 22.844], [6.269, 9.847, 18.925], [6.72, 8.881, 20.752], [6.471, 8.636, 17.283], [6.793, 7.826, 24.426], [1.492, 10.142, 21.166], [4.975, 2.421, 20.934], [5.038, 3.872, 24.799], [8.538, 3.874, 24.801], [1.709, 4.936, 21.074], [6.792, 1.104, 23.039], [6.846, 1.884, 19.479], [8.544, 6.681, 24.851], [5.042, -0.009, 23.326], [8.544, 7.623, 21.097], [3.227, 2.219, 19.093], [3.292, 3.828, 22.841], [3.289, 3.543, 20.775], [3.485, 3.392, 17.418], [1.541, -0.008, 23.324], [5.091, 4.969, 21.224], [5.042, 5.242, 23.326], [5.041, 9.122, 24.799], [8.54, -0.007, 23.326], [6.792, 3.826, 22.843], [5.559, 3.755, 17.339], [3.138, 8.717, 20.678], [1.54, 9.122, 24.797], [10.239, 10.32, 19.33], [5.276, 1.266, 14.374], [3.292, 9.076, 22.842], [10.292, 2.578, 24.427], [1.81, 5.92, 18.984], [1.541, 5.242, 23.326], [1.541, 6.681, 24.851], [9.397, 0.788, 15.405], [1.134, 7.059, 17.583], [8.736, 1.175, 19.537], [5.04, 7.718, 21.027], [7.366, 7.665, 10.604], [1.167, 4.388, 11.898], [6.625, 4.915, 15.172], [4.569, 1.207, 17.297], [5.625, 3.664, 13.012], [1.22, 0.994, 17.255], [0.433, 5.341, 14.112], [6.767, 5.13, 16.968], [7.306, 2.431, 15.649], [2.105, 5.459, 14.438], [5.643, 3.106, 14.806], [5.649, 6.55, 17.374], [0.283, 8.953, 15.97], [8.497, 5.81, 17.63], [9.553, 7.767, 18.877], [8.501, 4.985, 21.209], [0.739, 0.202, 15.598], [9.979, 6.089, 15.563], [9.933, 7.44, 16.865], [3.903, 3.332, 15.427], [10.254, 2.335, 19.201], [4.548, 0.156, 15.754], [8.533, 6.22, 19.636], [3.422, 7.256, 19.201], [1.828, 4.366, 17.646]]}, "run_times": ["melt and quench of 2 cells with the learned potential PET-MAD, 64 runs (172 atoms): 3,466 to 6,627 s each on 4 vCPUs (AMD EPYC, Intel Xeon).", "r²SCAN relaxation, 128 runs (172 atoms): 137 to 808 s each on 16 vCPUs (AMD EPYC, Intel Xeon).", "HSE06 single point, 4 runs (172 atoms): 474 to 618 s each on 16 vCPUs (AMD EPYC)."]}